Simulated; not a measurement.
{"formula": "ZrO2", "space_group": "Pca2_1", "property": "point defect", "of": {"defect": "B on O's site", "site": ["O", "4a", 0.2294, 0.9637, 0.7512]}, "method": {"name": "r²SCAN supercell at one k-point, searched from several starting structures in PBEsol, corrected for its size, and set against HSE06's band edges, with the energies of the states that are stable or nearly so from a larger supercell of 192 atoms", "program": "VASP 6.6.1, with our DFT code for the band edges and the permittivity, and pydefect 0.10.1 for the correction", "known_error": "This sort of defect wasn't checked systematically, but donors' levels deeper than 0.1 eV were 0.4 eV from measured ones on average, and anion vacancies' 0.6 eV; formation energies were 0.5 eV off for Schottky and Frenkel pairs, nearly all in halides, and a like calculation of neutral oxygen vacancies was 0.8 eV off; those tests had no larger supercell."}, "notes": ["The remaining notes are on the crystal's structure and ground state.", "The gap in r²SCAN is typically 20 to 30% too narrow, by our tests."], "caution": "Some of these results are doubtful; see the notes after them.", "structure": {"cell": {"a": 5.287, "b": 5.073, "c": 5.098}, "sites": [["Zr", "4a", 0.0306, 0.2336, 0], ["O", "4a", 0.1342, 0.4323, 0.3582], ["O", "4a", 0.2294, 0.9637, 0.7512]], "relaxed_in": "r²SCAN", "starting_structure": "a calculated one from the Materials Project"}, "values": {"host_band_gap_eV": 5.5, "stable_charges": [3, 1, -3], "further_charges_may_be_stable": true, "transition_levels": [{"charges": "+3/+1", "above_valence_band_eV": 3.79, "below_conduction_band_eV": 1.7}, {"charges": "+1/-3", "above_valence_band_eV": 4.19, "below_conduction_band_eV": 1.3}], "formation_energy_with_fermi_level_at_valence_band_top_eV": {"+3": -6.58, "+2": -2.68, "+1": 1.0, "-1": 9.49, "-2": 13.66, "-3": 17.76}, "formation_energy_with_fermi_level_in_mid_gap_eV": null, "growth_for_these_energies": {"favours_the_defect": "most", "chemical_potentials_from_elements_at_0_K_eV": {"B": -1.37, "O": -5.37}, "in_equilibrium_with": ["solid ZrB₂ from the Materials Project"]}, "capture_of_a_carrier": {"charge_before": 1, "captures": "hole", "zero_phonon_line_eV": 3.69, "relaxation_energy_eV": 0.81, "mean_phonon_energy_meV": 70, "huang_rhys_factor": 11.6, "classical_barrier_to_nonradiative_capture_eV": 2.53, "emission_peak_if_radiative_eV": 2.87, "emission_width_at_300_K_eV": 0.6}}, "ground_state": {"method": "r²SCAN", "program": "our DFT code", "energy_above_hull_meV_per_atom": 17, "magnetic_order": "none"}, "notes_on_the_results": {"notes": ["Charges from +3 to −3 were calculated, in a supercell of 96 atoms whose images lie 10.6 Å apart. There, at one mean-value k-point, away from Γ, VASP relaxed 105 defect structures with PBEsol, and then, with r²SCAN, the best at each charge that the defect held. A relaxation stops, often at its first step in the second functional, once it is predicted to gain under 4 meV more in the first or 8 meV in the second, and that gain is counted. One that runs out of steps may have up to 50 meV left. The size correction (after Kumagai and Oba) uses a static permittivity of 22 to 28 by axis. Each of two sites of O had its own search through the charges. The numbers here are for the site O2, on which the defect costs least in PBEsol at a charge of −3.", "Aligned by the mean electrostatic potential, HSE06's valence-band top lies 0.73 eV below r²SCAN's, and its conduction-band bottom 0.38 eV above r²SCAN's, whose gap is 4.39 eV with the supercell's settings. Unless it is said below, a deep level stays put while those edges move, so its depth changes by that edge's shift.", "With r²SCAN, VASP also relaxed the states that are stable or nearly so in a larger supercell, of 192 atoms whose images lie 14.4 Å apart, and corrected them likewise. That changed their energies by +0.10 eV at +3, +0.07 eV at +2, +0.03 eV at +1, −0.01 eV at −1, −0.02 eV at −2 and 0.00 eV at −3. The results include those changes, while the structures, the relaxation that follows a capture and any other state's energy are the first cell's. Counting from the valence-band top, the first cell alone gave (+3/+1) at 3.83 eV; (+1/−3) unsettled at 4.20 eV. A still larger cell might move the formation energy by up to as much again, either way.", "The level (+3/+1) takes more than one electron at once (negative U), and there the charge +2 lies 0.10 eV higher. The level (+1/−3) is where those two charges cross, but the charge 0 may be stable between them, since the search for a trapped electron found only one that has at most a quarter of its orbital on any one atom, and whose depth this method can't give. Such a carrier can still be a small polaron that one atom shares with its neighbours. By r²SCAN or r²SCAN+rVV10, with the self-interaction taken out, most that we examined had over two thirds of their orbital on seven atoms. Whatever that state's energy, the charges +1 and −1 cross 4.24 eV above the valence-band top and 1.25 eV below the conduction-band bottom, so the donor level is at least that deep. The charge of −3 may not be stable at all, since the state at a charge of 0 may lie lower.", "At a charge of −3, it has 4 Zr at 2.12 to 2.15 Å and 3 O at 2.67 to 2.72 Å, where O had 4 Zr at 2.13 to 2.27 Å and 3 O at 2.55 Å. At a charge of +1, it has 2 O at 1.50 to 1.53 Å and 1 Zr at 2.30 Å, where O had 4 Zr at 2.13 to 2.27 Å and 3 O at 2.55 Å (of which 3 Zr are now 2.36 to 3.34 Å away and 2 O are now 3.10 to 3.36 Å away), and lies 1.1 Å off the site. At a charge of +3, it has 3 O at 1.46 to 1.53 Å, where O had 4 Zr at 2.13 to 2.27 Å and 3 O at 2.55 Å (of which 4 Zr are now 2.42 to 3.81 Å away and 2 O are now 3.52 to 3.63 Å away), and lies 1.5 Å off the site, and one O atom has moved 0.8 Å towards the defect's site.", "At a charge of −1 it or the atoms near it can rearrange, but the best such structure that was found misses being stable by 0.11 eV where it comes nearest: it has 2 O at 1.53 to 2.59 Å and 4 Zr at 2.16 to 2.43 Å, where O had 4 Zr at 2.13 to 2.27 Å and 3 O at 2.55 Å (of which 1 O is now 2.84 Å away), and lies 0.6 Å off the site.", "At a charge of +1 the defect can capture a hole from the valence-band top, which frees 3.69 eV. The atoms then move, by 2.0 amu^½ Å in mass-weighted distance, and give 0.81 eV to phonons, so the emission peaks at 2.87 eV. Of that relaxation, 0.30 eV is the correction for the cell's size, mostly for the ions' polarisation beyond it. The motion and its forces are only those within the cell. By the forces that set off that motion, the phonons' mean energy is 70 meV, and so the Huang–Rhys factor is 12. That makes the band 0.56 eV wide at half its height in the cold, and 0.60 eV at 300 K. The two states' parabolas cross 2.5 eV up, which is the classical barrier to capture without light. Any error in HSE06's gap passes into these energies. This capture is at the level (+2/+1), 3.69 eV above the valence-band top and 1.81 eV below the conduction-band bottom. That isn't among the levels above, since the state at a charge of +2 misses being stable by 0.10 eV where it comes nearest. In that state, with one unpaired electron and 76% of the atoms' spin on one B and two Zr, it has 2 O at 1.45 Å and 1 Zr at 2.41 Å, where O had 4 Zr at 2.13 to 2.27 Å and 3 O at 2.55 Å (of which 3 Zr are now 2.41 to 3.55 Å away and 2 O are now 3.22 to 3.44 Å away), and lies 1.2 Å off the site. Stiff modes rule the phonons' mean energy, so the Huang–Rhys factor is a lower bound. The hole is taken from its band's edge, though by this method it first traps itself in this crystal, by 0.52 eV, which would lower the zero-phonon line by as much. In our tests in GaN, this method's emission peaks were 0.15 to 0.9 eV too low.", "The levels on the other site are only for information, and are from r²SCAN's energies in the first supercell, counted from HSE06's valence-band top. On O1 it costs 0.08 eV more in mid-gap, and has (+3/+2) at 3.79 eV; (+2/+1) at 3.81 eV; (+1/0) at 3.90 eV; (0/−1) at 3.97 eV; (−1/−3) at 4.44 eV.", "These further numbers aren't settled. A state at a charge of 0 isn't counted, since a carrier might trap itself more deeply. If it is counted, then by r²SCAN's own states, at +3, +2, +1, 0, −1, −2 and −3, (+1/−3) lies 1.30 eV below the conduction-band bottom, and the metastable (+1/0) lies 0.81 eV below the conduction-band bottom. At a charge of 0 the search for a trapped electron found one that is bound by 0.78 eV, but only 24% of it lies on its leading atom. The distortion that traps the electron costs 0.76 eV, so that its light would peak at 3.96 eV.", "These numbers aren't settled, and are only for information. In mid-gap the formation energy came out at 1.66 eV.", "O₂ is taken as no richer than at 1000 K and 1 bar, and all else is at 0 K. With the Fermi level less than 2.19 eV above the valence-band top its energy is below zero, so it would form until it had pushed the Fermi level back.", "No charge more positive than +3 was calculated, though it may reach one, so a level may be missing, and the formation energy too high. Only the nearest neighbours are listed, so longer bonds may be left out. An element's sites are numbered in the order in which the structure lists them. HSE06 often makes so wide a gap too narrow, by a few tenths of an eV or, in the widest, by over 2 eV, so levels may lie further from one edge or both than is given, and one just inside the true gap may be missed. The edges' error also passes into the formation energies of charged states, and of those with a shallow or localised carrier.", "This defect has no settled list of stable charges in HSE06 or DD-RSH-CAM, so the functionals aren't compared on those, or on whether it has donor or acceptor levels. The one level that can be compared is (+3/+1): r²SCAN, HSE06 and DD-RSH-CAM put it 69%, 72% and 72% of the way up their gaps, and differ by 3% of the gap. Levels that aren't settled in HSE06 or DD-RSH-CAM are left out of this comparison, and the functionals may differ more on those. These results aren't independent: each hybrid starts from r²SCAN's structures and spins and tries no other charge, and r²SCAN takes HSE06's band edges.", "The remaining notes are on the crystal's structure and ground state.", "The crystal lies 17 meV per atom above another structure of this formula, a measured one (COD 2300296) in space group P2_1/c."]}, "run_times": {"this_property": ["Our DFT code, r²SCAN single point (12 atoms, 72 k-points): 4 s on 4 vCPUs (AMD EPYC).", "Our DFT code, HSE06 single point with band energies (12 atoms, 36 k-points, bands at 8 k-points): 55 s on 16 vCPUs (Intel Xeon).", "Our DFT code, r²SCAN single point with band energies (12 atoms, 128 k-points, bands at 4 k-points): 6 s on 4 vCPUs (AMD EPYC).", "Our DFT code, r²SCAN DFPT Γ-point phonons, permittivity and Born charges with their ground state (12 atoms, 72 k-points, further k-points of its own for the field's response): 13 s on 16 vCPUs (AMD EPYC).", "pydefect, finite-size charge corrections, 126 runs: 2 to 5 s each on 4 vCPUs, summing to 6.3 min.", "Its runs, timed or not, include those on the perfect crystal, and any on an element, but not those behind its hull of competing phases."]}}